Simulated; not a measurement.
{"what": "Modifying a surface, as before an etch: added Cl, on bare Ru(0001)", "coverage": "3 Cl atoms in the cell, which is 4.0 per nm², or 1/4 for each (1×1) cell of the unreconstructed face", "series": "The coverage changes, through 1, 3, 4, 6, 9 and 12 in the cell.", "method": "Plane-wave PAW DFT in our DFT code, with a smooth cutoff centred on 570 eV, a shifted 4×4 mesh, a dipole correction, and Gaussian smearing of 0.2 eV, extrapolated to zero. Slabs and gases were relaxed in r²SCAN+rVV10. RPBE and rev-vdW-DF2 are single points on the r²SCAN+rVV10 structures and lattice, and of those only rev-vdW-DF2 has dispersion. The cell keeps the untreated lattice, so a modified layer can be strained. Energies have no zero-point, thermal or spin–orbit terms, and none is a barrier. Each slab's energy had a search for lower electronic states, spin-polarised ones included. Each gas is the lowest of a few shapes, in each functional's own lowest spin, which needn't be the measured ground state.", "starting_surface": "Ru₆₀, over 75.6 Å². The slab was cut from the bulk crystal, with 5 atomic layers. The lowest 2 are held at the bulk's places.", "search": "Basin hopping with short anneals, on the learned potentials PET-MAD-XS and PET-MAD-S (1.6), which have no spin, tried 8,778 structures, with the added atoms on the surface, in its bonds and beneath it. The lowest structures with other added elements were also tried here, first on a learned potential. The structure shown was missed by this coverage's own search, and made from the lowest with another element in the added one's place. The surface's own atoms could move, but none was added or lost. A structure didn't count if a molecule had come off, if two like added atoms had bonded, if one lay among the held atoms, or if it stood over 6 Å above the starting top. DFT calculated 15 of them and relaxed 7, with PET-MAD-S choosing the optimiser's steps. DFT ranked them without spin, apart from the few that had a search for lower states. The lowest in this cell needn't be the real surface's form, nor one that it can reach.", "known_errors": "This kind's check against measurements passed for structures, and missed for energies and levels. In r²SCAN+rVV10, 25 bond lengths of adatoms on metals, Si and Ge were off by a mean 1.3% (0.03 Å), and the commonest site was right in all 30 layers, though for I on Ni(100) the lowest structure was a rebuilt one, and not the measured overlayer. It overbound H, O, Cl and I on metals by a mean 12% of the bond to the free atom (0.41 eV in 14 cases, against a mark of 8%), and by 28% in the four with a halogen. On those 14, rev-vdW-DF2 erred by 12% and RPBE by 5%. They take the lowest calculated coverage, which can be below the measured one. In r²SCAN+rVV10, eight changes of a work function, ionisation energy or electron affinity were off by a mean 38% (0.51 eV, against a mark of 25%), and 11 of 12 measured signs were right. The largest error was 87% (2.6 eV), for O on diamond, where the search found a rebuilt layer that the real surface needn't have. Against nine measured enthalpies of reactions among main-group gases, the bare electronic energies were off by a mean 2% (0.16 eV) in r²SCAN+rVV10, 8% in RPBE, 5% in rev-vdW-DF2 and 2% in HSE06. Against four of tungsten's fluorides, which also lack spin–orbit coupling, r²SCAN+rVV10 overbound by a mean 7% (0.9 eV). Removal energies haven't been checked against measurements, and aren't etch rates. They can jump by several eV between coverages, with how well the hole heals. Of about 1,600 whose remaining atoms another calculation also reached, a fifth were over 10% lower with the rest in its lowest known form. RPBE's removal energies can be far below the others'. In one test each on Si, TiN and HfO₂, relaxing the slabs in RPBE at its own volume raised them by 1, 5 and 19% (up to 0.65 eV), which closed under a fifth of that difference. A second search, twice as hard and from another seed, ended over 0.05 eV a cell above or below the first in 3 of 78 plain overlayers, and in 33 of 76 rebuilt layers. Those 33 differed by a median 3% of the mean reaction energy (0.04 eV), and four by over 10%. On the same structures and one k-point, VASP differed from our DFT code by a mean 0.7% in both 173 reaction energies (0.01 eV) and 100 removal energies (0.03 eV). We relaxed two coverages of N on this face again in r²SCAN+rVV10, on a slab with two more free layers. That raised their mean energies from N₂ by 7 and 18% (0.10 and 0.03 eV), and moved their changes of the work function by under 10%.", "lowest_structure_in_r²SCAN+rVV10": "The added atoms lie on the surface, and break none of its back bonds.", "reaction_energies_eV (negative is downhill)": [{"reaction": "1/2 Cl₂(g) → Cl(surface)", "mean_from_the_starting_surface": {"r²SCAN+rVV10": -2.84, "RPBE": -2.05, "rev-vdW-DF2": -2.57}, "methods_on_its_sign": "they agree", "mean_from_1_to_3_in_the_cell": {"r²SCAN+rVV10": -2.85, "RPBE": -2.05, "rev-vdW-DF2": -2.58}}, {"reaction": "Cl(g) → Cl(surface)", "mean_from_the_starting_surface": {"r²SCAN+rVV10": -4.15, "RPBE": -3.34, "rev-vdW-DF2": -3.98}, "methods_on_its_sign": "they agree"}, {"reaction": "HCl(g) → Cl(surface) + 1/2 H₂(g)", "mean_from_the_starting_surface": {"r²SCAN+rVV10": -1.88, "RPBE": -1.14, "rev-vdW-DF2": -1.71}, "methods_on_its_sign": "they agree"}], "taking_off_an_atom": {"about": "The energy to take one atom of the surface into the gas, alone or with ligands from within 5 Å. PET-MAD-S ranked up to 12 unlike atoms that have enough within that reach, mostly with only their own and the nearest others, and DFT relaxed what the easiest of those left behind. That had no further search, so each value is an upper bound on its reaction's energy in this cell. A lone atom was taken from a modified site. Bonds and moves are net changes, since a like atom can drop into the hole. Only these products were tried.", "from_this_surface": [{"leaves_as": "Ru(g)", "its_unpaired_electrons_in_r²SCAN+rVV10": 4, "energy_eV": {"r²SCAN+rVV10": 8.16, "RPBE": 7.11, "rev-vdW-DF2": 8.54}, "methods_on_the_sign": "they agree", "bonds_cut": {"Ru–Ru": 9, "Ru–Cl": 1}, "atoms_tried": 1, "largest_move_of_the_rest_Å": 0.11}, {"leaves_as": "RuCl₃(g)", "its_unpaired_electrons_in_r²SCAN+rVV10": 3, "energy_eV": {"r²SCAN+rVV10": 9.66, "RPBE": 7.04, "rev-vdW-DF2": 9.4}, "methods_on_the_sign": "they agree", "bonds_cut": {"Ru–Ru": 9, "Ru–Cl": 9}, "its_ligands": "It had none of its 3 ligands, and took 3 from other atoms.", "atoms_tried": 2, "largest_move_of_the_rest_Å": 0.08}], "from_the_starting_surface": [{"leaves_as": "Ru(g)", "its_unpaired_electrons_in_r²SCAN+rVV10": 4, "energy_eV": {"r²SCAN+rVV10": 8.33, "RPBE": 7.4, "rev-vdW-DF2": 8.71}, "methods_on_the_sign": "they agree", "bonds_cut": {"Ru–Ru": 9}, "atoms_tried": 1, "largest_move_of_the_rest_Å": 0.05}]}, "the_modified_layer": {"about": "All in r²SCAN+rVV10, as means over each group. For the surface's own atoms, two numbers are the values before and after the modification. Bonds are judged by distance. A back bond joins two of the starting surface's atoms, other than H and terminal groups, and counts as broken once it's 25% longer or another atom has gone into it. ICOHP (more negative for a stronger covalent bond, and not a bond energy) and the bond order ICOBI come from our DFT code's own, still provisional projection, and compare only between bonds of the same elements. Bader's charges are left out where their basins are in doubt. Löwdin's depend on the projection, and show only trends.", "added_atoms": [{"atoms": "3 Cl, bonded to 3 Ru, in an fcc hollow", "height_over_those_Å": 1.94, "Bader_charge_e": -0.49, "Löwdin_charge_e": -0.24, "Cl–Ru": {"length_Å": 2.483, "ICOHP_eV": -1.82, "ICOBI": 0.26}}], "lowest_and_highest_added_atom_over_the_starting_top_Å": [1.94, 1.94], "mean_distance_to_the_nearest_like_added_atom_Å": {"Cl": 4.67}, "the_surface's_atoms": [{"atoms": "9 Ru, bonded to 1 Cl of the added atoms", "rise_Å": 0.0, "Bader_charge_e": [-0.06, 0.1], "change_of_Löwdin_charge_e": 0.08, "back_bonds_an_atom": {"before": 9.0, "kept": 9.0}, "kept_back_bonds": {"to": "Ru", "length_Å": [2.656, 2.66], "ICOHP_eV": [-1.57, -1.5], "ICOBI": [0.358, 0.337]}}], "broken_back_bonds_in_the_cell": 0}, "levels_eV": {"work_function_before_and_after": {"r²SCAN+rVV10": [5.08, 4.98], "RPBE": [4.8, 4.73], "rev-vdW-DF2": [5.23, 5.07]}, "its_change": {"r²SCAN+rVV10": -0.1, "RPBE": -0.07, "rev-vdW-DF2": -0.17}}, "other_structures": {"others_that_r²SCAN+rVV10_relaxed_to_within_0.01_to_0.2_eV_a_cell": 6, "some_with_other_sites_or_bonds (which needn't be the next lowest)": [{"r²SCAN+rVV10_energy_above_this_one_eV_a_cell": 0.03, "added_atoms": "2 Cl bonded to 3 Ru, in an fcc hollow; 1 Cl bonded to 3 Ru, in an hcp hollow. Broken bonds of the surface's own: 0."}, {"r²SCAN+rVV10_energy_above_this_one_eV_a_cell": 0.09, "added_atoms": "2 Cl bonded to 3 Ru, in an hcp hollow; 1 Cl bonded to 3 Ru, in an fcc hollow. Broken bonds of the surface's own: 0."}]}, "structure": {"about": "Relaxed in r²SCAN+rVV10, in Cartesian Å, and without its 36 deepest atoms.", "cell": [[9.343, 0.0, 0.0], [-4.671, 8.091, 0.0], [0.0, 0.0, 28.0]], "added": ["Cl 4.67 5.39 12.39", "Cl 0.00 5.40 12.39", "Cl 7.01 1.35 12.39"], "others": ["Ru 0.79 4.03 10.45", "Ru 5.44 1.35 10.45", "Ru -3.89 6.76 10.45", "Ru -1.54 5.41 10.44", "Ru 3.13 5.38 10.44", "Ru 7.79 0.02 10.44", "Ru 5.43 4.06 10.44", "Ru 0.76 6.73 10.44", "Ru 7.79 2.67 10.44", "Ru 3.10 0.03 10.44", "Ru 0.81 1.35 10.44", "Ru 3.10 2.67 10.44", "Ru 1.56 2.69 8.40", "Ru 3.88 1.35 8.40", "Ru 1.56 0.01 8.40", "Ru 1.56 5.39 8.40", "Ru 6.23 2.70 8.40", "Ru 3.90 6.74 8.40", "Ru -3.11 5.40 8.40", "Ru -0.78 4.04 8.40", "Ru 6.23 0.00 8.40", "Ru -0.78 6.75 8.40", "Ru 3.89 4.04 8.40", "Ru -0.77 1.35 8.40"]}, "run_times": ["r²SCAN+rVV10 relaxation of the starting surface in our DFT code, with other functionals' single points (60 atoms): 1,466 s on 16 vCPUs (AMD EPYC).", "r²SCAN+rVV10 relaxations of a gas in our DFT code, with other functionals' single points, 6 runs (1 to 4 atoms): 29 to 2,115 s each on 8 vCPUs (AMD EPYC).", "relaxations with the treatment undone, on the learned potential PET-MAD-S (1.6): 13 s on 32 vCPUs (Intel Xeon 6975P-C).", "r²SCAN+rVV10 relaxations of the surfaces that products leave behind, in our DFT code, with other functionals' single points, 2 runs (59 to 62 atoms): 719 to 1,591 s each on 32 vCPUs (AMD EPYC).", "basin hopping on the learned potentials PET-MAD-XS and PET-MAD-S (1.6), 2 runs (63 atoms): 531 to 795 s each on 16 vCPUs (AMD EPYC).", "r²SCAN+rVV10 relaxations of a coverage's candidates in our DFT code, with other functionals' single points, 2 runs (63 atoms): 1,359 to 2,483 s each on 32 vCPUs (AMD EPYC, Intel Xeon 6975P-C).", "relaxations with a learned potential, and not DFT (63 atoms): 1 s on one shared H100."]}